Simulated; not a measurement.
{"formula": "PuTcB4", "space_group": "Pbam", "property": "surface energy and work function", "of": {"face": "(0 1 0)", "termination": "2 B, with Pu at 0.43 Å beneath it as cut"}, "method": {"name": "r²SCAN on a slab", "program": "dft", "known_error": "In our r²SCAN tests on four faces of Fe and Ni, work functions were 0.25 to 1.0 eV too low, and Fe's mean surface energy matched measurement; other magnets' are untested."}, "notes": ["The slab was started in the crystal's magnetic order, and no other was tried at the face.", "Its f electrons can settle in other orbitals than the crystal's, which isn't checked directly. In our tests that moved a metal's surface energy by about 0.1 J/m², and made an oxide's far too high.", "The surface stress is rough: in our test on one face of a metal, it went from 0.8 to 1.9 N/m with the mesh and the thickness.", "The moments are sizes, for each element's outermost atoms, however deep those lie. Each is within a sphere whose radius is about 0.4 of its atom's shortest bond, so a change in that bond at the face changes the value by that alone.", "The cut breaks 37.1 Pu–B (2.72 to 2.80 Å), 9.3 B–B (1.82 Å) and 9.3 Pu–Tc (2.99 Å) bonds per nm², for the two new faces together.", "The slab is bare and stoichiometric. A learned potential (PET-OMat) chose its cut and starting positions, from which r²SCAN relaxed it. A reconstruction may have been missed, and no other thickness was tried.", "The values leave out spin–orbit coupling.", "The remaining notes are on the crystal's structure and ground state.", "A partly filled 5f shell has several states in r²SCAN, and a calculation can end in one that is up to 0.1 eV per atom above the lowest, with another gap and another ranking of the magnetic orders. In our tests, r²SCAN's volumes for metals with moments on plutonium ran from 6% too small to 10% too large.", "The ground state's moments on plutonium are the spins alone, without the orbital moments that spin–orbit coupling brings. The real moments on plutonium, and their order, may be quite different, and in many such metals they vanish.", "DFT can miss strong correlation in the 5f bands of plutonium, so the real states at the Fermi level may be quite different.", "r²SCAN can give a metal moments that are too large, or that the real one lacks, and can choose the wrong order."], "structure": {"cell": {"a": 5.971, "b": 11.562, "c": 3.613}, "sites": [["Pu", "4g", 0.1252, 0.1506, 0], ["Tc", "4g", 0.1331, 0.4095, 0], ["B", "4h", 0.0235, 0.6915, 0.5], ["B", "4h", 0.1126, 0.5469, 0.5], ["B", "4h", 0.1372, 0.9688, 0.5], ["B", "4h", 0.2129, 0.8151, 0.5]], "relaxed_in": "r²SCAN", "starting_structure": "a calculated one from the Materials Project", "slab": {"atoms": 48, "thickness_A": 11.6, "surface_cell": {"a": 5.97, "b": 7.23, "gamma": 90.0}}}, "values": {"surface_energy_J_per_m2": 2.61, "work_function_eV": 3.85, "tensile_surface_stress_averaged_over_directions_N_per_m": 0.6, "outer_atoms_move_out_from_slab_middle_A": {"B": -0.15}, "moment_within_spheres_of_topmost_atoms_μB": {"Pu": 4.42}, "their_moment_within_spheres_in_the_crystal_μB": {"Pu": 4.18}}, "ground_state": {"method": "r²SCAN", "program": "dft", "energy_above_hull_meV_per_atom": 0, "magnetic_order": "antiferromagnetic"}, "run_times": {"this_property": ["The learned potential PET-OMat, first guess at the structure, which DFT may not use (48 atoms): 8 s on 4 vCPUs (AMD EPYC).", "The learned potential PET-OMat, screening and relaxations of candidate slabs, 4 runs: from 82 s (at most 96 atoms, 1 face) to 8.0 min (at most 195 atoms, 8 faces) on 16 vCPUs (AMD EPYC), summing to 15 min.", "r²SCAN relaxation in a fixed cell, with its SCF unconverged, 2 runs (144 atoms, 14 k-points, spin-polarised, cell with vacuum): 62 min to 1.9 h each on 32 vCPUs (Intel Xeon).", "r²SCAN relaxation in a fixed cell, out of memory (144 atoms, 14 k-points, spin-polarised, cell with vacuum): 5 s on 32 vCPUs (Intel Xeon).", "r²SCAN relaxation in a fixed cell, 2 runs (spin-polarised, cell with vacuum): 14 min (48 atoms, 35 k-points, 6 steps) and 86 min (96 atoms, 20 k-points, 5 steps) on 16 vCPUs (Intel Xeon).", "r²SCAN single point, 4 runs (spin-polarised): from 5.8 min (48 atoms, 440 k-points) to 2.9 h (96 atoms, 40 k-points, cell with vacuum) on 16 vCPUs (Intel Xeon), summing to 3.6 h.", "Together these used 182 vCPU-hours.", "These runs were for 3 cuts of its faces together."]}}